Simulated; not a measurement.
{"formula": "V2O3", "space_group": "R-3c", "property": "relaxed structure and ground state", "method": {"name": "HSEsol", "program": "dft", "in_general": "The crystal is relaxed with density functional theory in a plane-wave PAW code, using HSEsol, a hybrid of PBEsol with a quarter of exact exchange at short range, with spin. DFT starts from a learned potential's guess (PET-MAD or PET-OMat) where that lies near the starting structure, and from the starting structure too where the guess goes far. A few collinear magnetic orders are tried wherever a moment survives, and the relaxation keeps the starting symmetry unless such an order lowers it. All this is at 0 K, for perfectly ordered crystals, without zero-point energy, spin–orbit coupling, a Hubbard U or long-range dispersion forces. Here r²SCAN relaxes each crystal first and searches its magnetic orders. HSEsol then relaxes it again on a coarser k-mesh, and its energy is corrected to the usual mesh by the change that r²SCAN shows between the two. In HSE06, where we tested it, that leaves an error of about 2 meV per atom in an insulator, and up to 20 in a metal. Where both functionals give a crystal no moments and a gap of over 0.15 eV, and r²SCAN shows that the coarser mesh displaces its structure, that is corrected in the same way.", "caveats": ["HSEsol keeps HSE06's screening length, which HSE06's authors chose partly by its agreement with 13 solids' measured band gaps, and this crystal may have been among them."]}, "caution": "Some of these results are doubtful; see the notes after them.", "structure": {"cell": {"a": 4.961, "c": 13.789}, "sites": [["V", "12c", 0, 0, 0.1507], ["O", "18e", 0.306, 0, 0.25]], "relaxed_in": "HSEsol", "starting_structure": "a measured one from the Crystallography Open Database", "before_relaxation": {"space_group": "R-3c", "cell": {"a": 4.942, "c": 14.016}, "sites": [["V", "12c", 0, 0, 0.1533], ["O", "18e", 0.3198, 0, 0.25]]}}, "values": {"volume_Å3_per_atom": 9.8, "density_g_per_cm3": 5.08, "formation_energy_eV_per_atom": -2.806, "band_gap_eV": 1.82, "least_direct_gap_eV": 1.94, "magnetic_order": "antiferromagnetic", "net_spin_moment_μB_per_formula_unit": 0.0, "largest_atomic_spin_moment_μB": 1.44}, "measured": ["Measured at an unlisted temperature: a = 4.942 Å and c = 14.016 Å (Rozier et al., Zeitschrift für anorganische und allgemeine Chemie 628, 1236, 2002; COD 1532124). The relaxed volume is 0.9% smaller. In the measured cell, the relaxed fractional coordinates put every atom within 0.07 Å of its measured place."], "notes_on_the_results": {"notes": ["Relaxed V₂O₃: space group R-3c, 10 atoms in the primitive cell, 9.80 Å³ per atom, 5.08 g/cm³", "Neighbours: V has 6 O (3 at 1.96 and 3 at 2.04 Å) [VO₆ octahedron, angles 80 to 99°]. O has 4 V (2 at 1.96 and 2 at 2.04 Å). The shortest V–V distance is 2.74 Å.", "Formation energy: −2.806 eV per atom, from bcc V (space group Im-3m, ferromagnetic in the lowest state that our search found in HSEsol, unlike the real metal) and O₂ molecules.", "Magnetism: undecided, since the states that were compared may fill their orbitals differently. The results here are for the one that ends lowest, which is antiferromagnetic, with no net moment. That doubt is from r²SCAN's search. Spins are parallel out to 2.74 Å, and opposed in 2/3 of the V–V pairs at 2.90 Å and in 2/3 at 3.41 Å. The spins form alternating (110) layers, 2.5 Å apart. The moments within atomic spheres, whose radii are about 0.4 of each atom's shortest bond and so grow with it, are V ±1.44 μB. r²SCAN searched the magnetic orders from 14 collinear starts. HSEsol ran two states with opposed spins, and the lowest was then relaxed in it, as were parallel spins. In HSEsol it lies 33 meV per V below them.", "This order strains the crystal by up to 2.2% and shifts atoms by up to 0.05 Å, which is averaged out in the structure above. Before that averaging, V has 6 O at 1.92 to 2.08 Å.", "HSEsol began from r²SCAN's result, and ran on a coarser k-mesh. r²SCAN makes this crystal a metal, unlike HSEsol, so it can't correct the energy for that mesh, which may leave it off by a few meV per atom.", "r²SCAN had relaxed the crystal to 9.90 Å³ per atom.", "The first relaxation, in r²SCAN, ended with no gap, so HSEsol was also started from the starting structure. That start ended within 4 meV per atom of the first, which is too near to rank them on these k-meshes. The first one's result is given.", "Band gap (HSEsol): 1.82 eV, indirect. The least direct gap is 1.94 eV. That is in the zone of the magnetic cell, which is twice as large as the crystal's primitive cell and folds its bands. On this structure r²SCAN has no gap."]}, "run_times": {"this_calculation": ["r²SCAN single point, 23 runs: from 3 s (10 atoms, 200 k-points, light settings) to 1.8 min (10 atoms, 200 k-points, spin-polarised, light settings) on 4 vCPUs, summing to 10 min.", "r²SCAN single point, 27 runs (spin-polarised): from 6 s (20 atoms, 100 k-points, light settings) to 2.8 min (20 atoms, 450 k-points) on 16 vCPUs, summing to 18 min.", "r²SCAN relaxation, 5 runs (spin-polarised): from 62 s (10 atoms, 432 k-points, 6 steps) to 3.2 min (20 atoms, 200 k-points, 8 steps) on 16 vCPUs, summing to 9.3 min.", "r²SCAN+U single point, 38 runs: from 5 s (10 atoms, 5×5×5 k-mesh, light settings) to 35 s (20 atoms, 64 k-points, spin-polarised, light settings) on 4 vCPUs, summing to 11 min.", "r²SCAN+U single point, 3 runs (20 atoms, spin-polarised): from 20 s (64 k-points, light settings) to 39 s (216 k-points) on 16 vCPUs, summing to 91 s.", "r²SCAN+U search for the lowest filling of the orbitals, 4 runs (spin-polarised, light settings): from 5 s (20 atoms, 18 k-points) to 50 s (10 atoms, 25 k-points) on 4 vCPUs, summing to 1.7 min.", "HSEsol single point, 14 runs (spin-polarised): from 33 s (10 atoms, 128 k-points) to 8.8 min (20 atoms, 64 k-points) on 16 vCPUs, summing to 75 min.", "PBEsol+U single point, 14 runs (spin-polarised): from 2 s (10 atoms, 25 k-points) to 16 s (20 atoms, 18 k-points) on 4 vCPUs, summing to 1.7 min.", "PBEsol+U search for the lowest filling of the orbitals, 7 runs (spin-polarised, light settings): from 27 s (10 atoms, 25 k-points) to 3.6 min (20 atoms, 18 k-points) on 4 vCPUs, summing to 9.7 min.", "HSEsol relaxation, 7 runs (spin-polarised): from 6.0 min (10 atoms, 128 k-points, 7 steps) to 78 min (20 atoms, 64 k-points, 7 steps) on 16 vCPUs, summing to 5.0 h.", "r²SCAN single point with band energies, 2 runs (20 atoms, 450 k-points, spin-polarised): 47 s (bands at 34 k-points) and 83 s (bands at 326 k-points) on 16 vCPUs (AMD EPYC).", "HSEsol single point with band energies (20 atoms, 72 k-points, bands at 3 k-points, spin-polarised): 6.4 min on 16 vCPUs (Intel Xeon).", "Together these used 111 vCPU-hours."]}}